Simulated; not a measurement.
{"formula": "LaY9In2", "space_group": "P4/mmm", "property": "a calculation that gave no result", "of": {"calculation": "magnetocrystalline anisotropy", "settings": {"functional": "r2SCAN", "self-consistent": false}}, "method": {"name": "magnetocrystalline anisotropy, for the crystal as relaxed in r²SCAN", "program": "dft"}, "notes": ["The remaining notes are on the crystal's structure and ground state.", "r²SCAN can give a metal moments that are too large, or that the real one lacks, and can choose the wrong order."], "caution": "The crystal's structure or ground state is in some doubt; see the notes after the results.", "structure": {"cell": {"a": 4.989, "c": 14.892}, "sites": [["La", "1a", 0, 0, 0], ["Y", "1c", 0.5, 0.5, 0], ["Y", "2e", 0, 0.5, 0.5], ["Y", "2h", 0.5, 0.5, 0.3422], ["Y", "4i", 0, 0.5, 0.1769], ["In", "2g", 0, 0, 0.3388]], "relaxed_in": "r²SCAN", "starting_structure": "a calculated one from the Alexandria database"}, "ground_state": {"method": "r²SCAN", "program": "dft", "energy_above_hull_meV_per_atom": 70, "magnetic_order": "antiferromagnetic", "kind_of_order_is_decided_in_this_method": false}, "notes_on_the_results": {"notes": ["The anisotropy is not settled, since the spins' response to spin–orbit coupling could not be solved.", "The remaining notes are on the crystal's structure and ground state.", "The magnetic order is undecided, since the lowest states are too close to rank with confidence.", "Against the structure on which the magnetic orders were first compared, the lowest one's relaxation strains the crystal by up to 2.1% and shifts atoms by up to 0.05 Å."]}, "run_times": {"this_calculation": ["r²SCAN single point with force-theorem magnetic anisotropy, stopped by an error (12 atoms, 128 k-points, spin-polarised): 2.5 min on 16 vCPUs (AMD EPYC)."]}}